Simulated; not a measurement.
{"formula": "TbPt2Si2", "space_group": "I4/mmm", "property": "Raman spectrum", "method": {"name": "harmonic modes at Γ, from force constants by perturbation theory in r²SCAN", "program": "Our DFT code, with our own scripts for the modes and their symmetries", "known_error": "In our tests on 8 metals, half of 23 measured Raman lines were met within 2.1%, but three were 13 to 15% off."}, "notes": ["Only a few kinds of bond are examined in naming a mode's motion, so it may also stretch others.", "The lines' areas aren't calculated.", "The k-points can move a metal's low modes far: in our tests a denser mesh raised one by half in one metal, and made a large imaginary one real in another.", "Our tests of these vibrations against measurement had no crystal with a partly filled 4f shell in the core.", "The values leave out spin–orbit coupling.", "The remaining notes are on the crystal's structure and ground state.", "A real form can lie above another if it is made at high pressure or temperature. DFT can also misrank two forms, as r²SCAN puts rutile above anatase, and hcp Co above bcc.", "Tb is calculated as trivalent, with its 4f electrons held in the core, so their moment and levels are left out. Its PAW file is pslibrary's, regenerated with an added f projector that was set by agreement with VASP.", "The ground state's values with spin–orbit coupling are our DFT code's without it, plus the changes that VASP finds in r²SCAN, since our DFT code can't add it with our PAW files that hold 4f electrons in the core."], "caution": "Some of these results are doubtful; see the notes after them.", "values": {"lines_allowed_by_symmetry": 4, "strongest_line_cm-1": null, "strongest_line_percent_of_area": null, "strongest_line_efficiency_1e-9_per_cm_per_sr": null, "total_efficiency_1e-9_per_cm_per_sr": null, "lines": [{"frequency_cm-1": 56, "symmetry": "B1g", "kinetic_energy_and_motion": "Pt 100%"}, {"frequency_cm-1": 82, "symmetry": "Eg", "kinetic_energy_and_motion": "Pt 93%"}, {"frequency_cm-1": 309, "symmetry": "Eg", "kinetic_energy_and_motion": "Si 93%; stretches Pt–Si"}, {"frequency_cm-1": 441, "symmetry": "A1g", "kinetic_energy_and_motion": "Si 100%; stretches Si–Si and Pt–Si"}], "optical_modes_by_where_symmetry_allows_them": {"Raman": "A1g + B1g + 2Eg", "infrared": "2A2u + 2Eu"}}, "structure": {"cell": {"a": 4.171, "c": 9.834}, "sites": [["Tb", "2a", 0, 0, 0], ["Pt", "4d", 0, 0.5, 0.25], ["Si", "4e", 0, 0, 0.3815]], "relaxed_in": "r²SCAN", "starting_structure": "a calculated one from the Materials Project"}, "ground_state": {"method": "r²SCAN", "program": "our DFT code", "energy_above_hull_meV_per_atom": 74, "magnetic_order_without_4f_moments": "none"}, "notes_on_the_results": {"notes": ["In r²SCAN the crystal has no gap, so any laser would be in resonance.", "A separate calculation of its harmonic spectrum, by frozen waves, found no imaginary mode at its own wavevectors.", "The remaining notes are on the crystal's structure and ground state.", "The crystal lies 74 meV per atom above another structure of this formula, one built by analogy with a form of YPt₂Si₂, in space group P4/nmm."]}, "run_times": {"this_property": ["Our DFT code, r²SCAN DFPT Γ-point phonons with their ground state (5 atoms, 1,125 k-points): 2.0 min on 16 vCPUs (Intel Xeon)."]}}